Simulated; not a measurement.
{"material": "amorphous La₀.₈Al₀.₂O₁.₅ on InGaAs₂", "family": "amorphous insulators on silicon, germanium and other cubic channels", "design": {"channel": "InGaAs2", "host": "La", "guest": "Al", "share": 0.2, "nitrogen": 0}, "what": "one cell of amorphous La₀.₈Al₀.₂O₁.₅", "formula": "Al8La32O60", "method": "Quenched from the melt with the learned potential PET-MAD, which also gave the vibrations, and relaxed with its cell in r²SCAN (our DFT code). The gap with vibrations is from one snapshot, so its difference from the gap at rest is noisy. A gap is at Γ. It passes over one filled level for every 20 anions, and up to as many empty ones that are spread over fewer than ten atoms. The optical permittivity is from r²SCAN in VASP.", "check_against_measurements": {"summary": "This method failed its check, against internal photoemission from one group on 12 channels and photoemission from seven groups on silicon. Between channels, a change in the insulator's conduction edge over the channel's valence edge was 0.68 eV off (root mean square), where 0.5 was allowed and predicting no change gives 0.70. A change of insulator was 0.69 eV off for electrons, against 0.64, and 0.87 for holes, against 0.92. Without silica, both were about twice as far off as predicting no change. Against internal photoemission, the conduction edges of insulators other than silica lay 0.5 eV too low on silicon, on average, and 0.5 eV too high on germanium. Barriers for holes were 0.7 eV too high on average, and Al₂O₃'s and HfO₂'s on silicon 0.9 to 2.3 eV too high. Nine of the alloy channels weren't compared, SiGe among them. The channel's gap, which the barrier for electrons subtracts, is unchecked, as are the density, the permittivity and the bonds.", "properties": {}}, "caveats": ["By our own rule, a cell is partly crystallised if its cations' strongest Bragg peak is over half a perfect crystal's. Glassy ones have 0.15 to 0.4 of it, and some lie between.", "The hybrid's gaps of these glasses can miss those of real films by about 2 eV either way. Silica's is 9.9 eV against a measured 8.9 (Afanas'ev and Stesmans, 2000)."], "quench_ps": 13.8, "partly_crystallised": false, "density_g_cm3": 5.58, "optical_permittivity_zz": 3.828, "gap_ev": {"r2scan": 3.875, "hse06": 4.899, "dielectric_dependent_pbe0": 5.735, "dielectric_dependent_pbe0_with_vibrations": 5.518}, "cations": {"Al": {"anions_around": 4.0, "median_bond_angstrom": 1.761}, "La": {"anions_around": 6.531, "median_bond_angstrom": 2.48}}, "largest_force_left_ev_angstrom": 0.15, "structure_from_learned_potential": {"lattice_angstrom": [[11.975, 0.0, 0.0], [0.0, 11.975, 0.0], [0.0, 0.0, 11.975]], "sites_fractional": [["O", 0.1759, 0.8806, 0.2521], ["La", 0.1285, 0.7712, 0.4145], ["La", 0.5592, 0.9958, 0.4516], ["La", 0.0206, 0.2347, 0.1931], ["O", 0.433, 0.3953, 0.9929], ["O", 0.2413, 0.1009, 0.6364], ["O", 0.433, 0.1264, 0.3745], ["La", 0.6042, 0.1145, 0.7477], ["Al", 0.8725, 0.2271, 0.6964], ["La", 0.0412, 0.5355, 0.1674], ["O", 0.9034, 0.3802, 0.1318], ["O", 0.1982, 0.1191, 0.1173], ["La", 0.1486, 0.3681, 0.7367], ["La", 0.2638, 0.2974, 0.0548], ["O", 0.6046, 0.2714, 0.8742], ["O", 0.4797, 0.3708, 0.3804], ["O", 0.0379, 0.2937, 0.3886], ["O", 0.9387, 0.0779, 0.0283], ["La", 0.7996, 0.6722, 0.9459], ["O", 0.2358, 0.5566, 0.8047], ["La", 0.7304, 0.7646, 0.6195], ["Al", 0.0138, 0.8332, 0.915], ["O", 0.7155, 0.3839, 0.3376], ["O", 0.1657, 0.6487, 0.2714], ["O", 0.971, 0.0735, 0.2879], ["La", 0.5829, 0.2362, 0.279], ["O", 0.3802, 0.7662, 0.7075], ["La", 0.1606, 0.4643, 0.4226], ["O", 0.165, 0.3797, 0.203], ["La", 0.8892, 0.3403, 0.9319], ["O", 0.9379, 0.7649, 0.6152], ["O", 0.4213, 0.6503, 0.1452], ["La", 0.7308, 0.4728, 0.1557], ["O", 0.8983, 0.8413, 0.0018], ["O", 0.0318, 0.4334, 0.5863], ["O", 0.8246, 0.3649, 0.7293], ["O", 0.7811, 0.5757, 0.5154], ["La", 0.3673, 0.5678, 0.6429], ["O", 0.369, 0.9067, 0.5129], ["O", 0.7603, 0.6133, 0.7558], ["O", 0.0424, 0.7047, 0.8516], ["La", 0.8349, 0.6825, 0.3474], ["La", 0.3918, 0.5741, 0.9654], ["O", 0.0169, 0.2173, 0.7389], ["La", 0.6418, 0.4479, 0.7768], ["O", 0.9503, 0.8357, 0.3291], ["Al", 0.4505, 0.8099, 0.5883], ["O", 0.2897, 0.0124, 0.8474], ["O", 0.0102, 0.9262, 0.8006], ["Al", 0.0086, 0.8891, 0.6542], ["O", 0.5025, 0.5916, 0.8123], ["O", 0.1293, 0.8737, 0.9957], ["La", 0.2369, 0.8265, 0.8113], ["O", 0.446, 0.1853, 0.0694], ["O", 0.6268, 0.7252, 0.0115], ["O", 0.5656, 0.8884, 0.6417], ["O", 0.726, 0.8456, 0.4414], ["O", 0.8657, 0.6276, 0.1453], ["O", 0.434, 0.184, 0.7244], ["La", 0.8725, 0.3851, 0.4538], ["O", 0.2698, 0.3856, 0.5823], ["O", 0.9767, 0.5388, 0.3624], ["O", 0.9628, 0.9963, 0.5689], ["O", 0.1768, 0.5966, 0.0216], ["O", 0.8039, 0.1351, 0.7908], ["La", 0.9303, 0.5704, 0.6765], ["La", 0.5474, 0.7938, 0.8396], ["La", 0.4112, 0.0066, 0.0087], ["La", 0.4288, 0.2679, 0.5377], ["O", 0.6549, 0.6251, 0.2792], ["Al", 0.2463, 0.9752, 0.5584], ["La", 0.0639, 0.1593, 0.5271], ["O", 0.8723, 0.2099, 0.5503], ["Al", 0.117, 0.5832, 0.8894], ["O", 0.2409, 0.2318, 0.8495], ["La", 0.0894, 0.1041, 0.9088], ["O", 0.0158, 0.4829, 0.8526], ["O", 0.5226, 0.4361, 0.612], ["Al", 0.3076, 0.1329, 0.7642], ["La", 0.0056, 0.9313, 0.1641], ["O", 0.1572, 0.8749, 0.6237], ["La", 0.8454, 0.0019, 0.4118], ["O", 0.635, 0.311, 0.1078], ["O", 0.7437, 0.8382, 0.8139], ["O", 0.1799, 0.021, 0.438], ["O", 0.7562, 0.4796, 0.9552], ["O", 0.0691, 0.2813, 0.9905], ["O", 0.5031, 0.6859, 0.5301], ["La", 0.2868, 0.0397, 0.279], ["O", 0.3765, 0.8005, 0.9476], ["O", 0.5926, 0.1445, 0.5581], ["O", 0.6815, 0.0734, 0.3255], ["La", 0.5592, 0.7609, 0.1835], ["La", 0.5883, 0.5183, 0.4372], ["Al", 0.5358, 0.2875, 0.0029], ["O", 0.4111, 0.9084, 0.1795], ["La", 0.789, 0.9908, 0.9232], ["O", 0.5773, 0.9858, 0.9133], ["O", 0.2191, 0.624, 0.5141], ["La", 0.2573, 0.7578, 0.1315]]}, "structure_after_r2scan": {"lattice_angstrom": [[12.485, 0.154, -0.767], [0.154, 12.415, -0.214], [-0.767, -0.214, 10.844]], "sites_fractional": [["O", 0.1885, 0.8663, 0.2783], ["La", 0.1206, 0.7595, 0.4391], ["La", 0.5552, 0.9549, 0.4401], ["La", 0.0135, 0.2318, 0.1952], ["O", 0.3773, 0.3735, 0.974], ["O", 0.2204, 0.0352, 0.7443], ["O", 0.4102, 0.1162, 0.2294], ["La", 0.5611, 0.1277, 0.7558], ["Al", 0.8137, 0.1902, 0.6557], ["La", 0.0678, 0.5102, 0.1274], ["O", 0.9239, 0.3714, 0.0903], ["O", 0.1692, 0.1221, 0.1703], ["La", 0.2208, 0.3569, 0.8], ["La", 0.3022, 0.2656, 0.138], ["O", 0.5668, 0.2997, 0.8365], ["O", 0.4429, 0.3374, 0.3221], ["O", 0.9897, 0.3093, 0.403], ["O", 0.9477, 0.0772, 0.0182], ["La", 0.8348, 0.6715, 0.9384], ["O", 0.2598, 0.546, 0.8284], ["La", 0.7376, 0.7213, 0.5951], ["Al", 0.0516, 0.8464, 0.8941], ["O", 0.6887, 0.3738, 0.3241], ["O", 0.1381, 0.6136, 0.3006], ["O", 0.9666, 0.0779, 0.3079], ["La", 0.5866, 0.2164, 0.3147], ["O", 0.3701, 0.7797, 0.7242], ["La", 0.1135, 0.4525, 0.4411], ["O", 0.16, 0.3647, 0.2406], ["La", 0.93, 0.378, 0.8488], ["O", 0.9481, 0.7692, 0.5606], ["O", 0.4663, 0.6241, 0.2098], ["La", 0.7568, 0.4584, 0.124], ["O", 0.9501, 0.8264, 0.9851], ["O", 0.0344, 0.4141, 0.6833], ["O", 0.7776, 0.3299, 0.6887], ["O", 0.6796, 0.5443, 0.5421], ["La", 0.3489, 0.5782, 0.6428], ["O", 0.3378, 0.938, 0.5355], ["O", 0.843, 0.6093, 0.7289], ["O", 0.1323, 0.7423, 0.8386], ["La", 0.8633, 0.6786, 0.3287], ["La", 0.4306, 0.5601, 0.9907], ["O", 0.951, 0.1852, 0.7321], ["La", 0.6351, 0.4603, 0.7439], ["O", 0.9401, 0.8412, 0.2919], ["Al", 0.4011, 0.8138, 0.5776], ["O", 0.4275, 0.0196, 0.8566], ["O", 0.9906, 0.9259, 0.7751], ["Al", 0.9828, 0.9015, 0.615], ["O", 0.5085, 0.5986, 0.8085], ["O", 0.1474, 0.9292, 0.9817], ["La", 0.2977, 0.8713, 0.8805], ["O", 0.5403, 0.2146, 0.0776], ["O", 0.6732, 0.7281, 0.019], ["O", 0.5441, 0.8262, 0.5982], ["O", 0.7078, 0.8243, 0.3933], ["O", 0.8976, 0.5965, 0.1443], ["O", 0.3644, 0.2117, 0.7205], ["La", 0.8282, 0.3953, 0.4925], ["O", 0.2554, 0.4023, 0.5914], ["O", 0.9396, 0.5432, 0.4578], ["O", 0.8948, 0.9991, 0.5501], ["O", 0.2456, 0.6346, 0.0595], ["O", 0.736, 0.099, 0.7213], ["La", 0.0146, 0.6041, 0.6784], ["La", 0.5674, 0.8021, 0.8452], ["La", 0.5181, 0.0267, 0.074], ["La", 0.3842, 0.2859, 0.5228], ["O", 0.697, 0.6029, 0.2678], ["Al", 0.2245, 0.0061, 0.5854], ["La", 0.0121, 0.1527, 0.5138], ["O", 0.8108, 0.1977, 0.4927], ["Al", 0.1719, 0.6213, 0.9146], ["O", 0.2732, 0.17, 0.9419], ["La", 0.0854, 0.1131, 0.9013], ["O", 0.046, 0.5595, 0.914], ["O", 0.4778, 0.4447, 0.572], ["Al", 0.3265, 0.1156, 0.8157], ["La", 0.0323, 0.9423, 0.1611], ["O", 0.1069, 0.9282, 0.5582], ["La", 0.8205, 0.98, 0.3536], ["O", 0.5754, 0.4449, 0.0412], ["O", 0.7435, 0.8075, 0.7887], ["O", 0.2071, 0.1177, 0.489], ["O", 0.7736, 0.4864, 0.9149], ["O", 0.1, 0.3083, 0.9424], ["O", 0.3502, 0.708, 0.4752], ["La", 0.2861, 0.0248, 0.3143], ["O", 0.4539, 0.8288, 0.0122], ["O", 0.5254, 0.1395, 0.5133], ["O", 0.6387, 0.0293, 0.2661], ["La", 0.5948, 0.7555, 0.1965], ["La", 0.5535, 0.5012, 0.3709], ["Al", 0.5161, 0.3242, 0.9801], ["O", 0.4422, 0.8736, 0.2911], ["La", 0.8161, 0.9793, 0.8708], ["O", 0.6423, 0.9911, 0.9227], ["O", 0.1611, 0.6189, 0.5664], ["La", 0.3117, 0.7195, 0.2508]]}, "run_times": ["r²SCAN and HSE06 on the channel's crystal in our DFT code (8 atoms): 279 s on 16 vCPUs (AMD EPYC).", "melt, quench and vibrations of the glass with PET-MAD, 6 runs (100 atoms): 1,351 to 2,062 s each on 4 vCPUs (AMD EPYC).", "r²SCAN relaxation of the glass in our DFT code, 6 runs (100 atoms): 191 to 629 s each on 16 vCPUs (AMD EPYC, Intel Xeon).", "levels of the glass in our DFT code, once with HSE06 and twice with dielectric-dependent PBE0, 6 runs (100 atoms): 270 to 634 s each on 16 vCPUs (AMD EPYC, Intel Xeon).", "melt and quench of the insulator on the channel with PET-MAD, 10 runs (235 atoms): 1,203 to 5,766 s each on 16 vCPUs (AMD EPYC).", "r²SCAN relaxation of the stack in our DFT code, 10 runs (235 atoms): 320 to 634 s each on 16 vCPUs (AMD EPYC, Intel Xeon)."]}